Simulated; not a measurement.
{"formula": "CuAlS2", "space_group": "P-4m2", "property": "point defect", "of": {"defect": "Cu on Al's site"}, "method": {"name": "DD-RSH-CAM supercell at one k-point, with the atoms held where r²SCAN left them after a search in PBEsol, and corrected for its size", "program": "VASP 6.6.1, with our DFT code for the band gap and the permittivities, and pydefect 0.10.1 for the correction"}, "notes": ["Charges from +2 to −4 were calculated, in a supercell of 48 atoms whose images lie 9.9 Å apart. There, at one mean-value k-point, away from Γ, VASP relaxed 21 defect structures with PBEsol, and then, with r²SCAN, the best at each charge that the defect held. A relaxation stops, often at its first step in the second functional, once it is predicted to gain under 4 meV more in the first or 8 meV in the second, and that gain is counted. One that runs out of steps may have up to 50 meV left. The size correction (after Kumagai and Oba) uses a static permittivity of 7.7 to 8.2 by axis.", "VASP then ran DD-RSH-CAM on five of the defect's structures and on the perfect cell, with the atoms held. Those are the states that were stable in r²SCAN or might become so, with any other spin that lay lowest in PBEsol but that neither of the two could hold, and the hybrid hasn't tested any other charge. The valence-band top is the perfect cell's highest level, moved by r²SCAN's step from its k-point to the true top, and the gap of 3.5 eV is DD-RSH-CAM's by our DFT code. DD-RSH-CAM's share of exact exchange falls from 100% at short range to 17% at long range, which is the inverse of the crystal's electronic permittivity, and is half way between at 0.4 Å. In our tests DD-RSH-CAM gives Cu₂O its measured gap, but makes those of CuCl, CuBr and CuI 0.5 to 0.8 eV too wide.", "Where Cu has a partly filled d or f shell, its levels are less sure, since its structures and spins come from semilocal functionals, and a hybrid too can misplace such a shell.", "Each charge's spin was chosen at a k-point that splits degenerate levels, and in PBEsol unless another came close there, so a higher one may be the true one. Only the nearest neighbours are listed, so longer bonds may be left out.", "The remaining notes are on the crystal's structure and ground state.", "r²SCAN puts Cu's and Ag's filled d levels too high, so such a compound's gap is typically 0.6 to 1.1 eV too narrow, and can close."], "caution": "Some of these results are doubtful; see the notes after them.", "structure": {"cell": {"a": 3.709, "c": 5.326}, "sites": [["Cu", "1a", 0, 0, 0], ["Al", "1c", 0.5, 0.5, 0.5], ["S", "2g", 0, 0.5, 0.2529]], "relaxed_in": "r²SCAN", "starting_structure": "a calculated one from the Open Quantum Materials Database"}, "values": {"host_band_gap_eV": 3.51, "stable_charges": null, "transition_levels": [{"charges": "-1/-2", "above_valence_band_eV": 2.44, "below_conduction_band_eV": 1.07}]}, "ground_state": {"method": "r²SCAN", "program": "our DFT code", "energy_above_hull_meV_per_atom": 13, "magnetic_order": "none"}, "notes_on_the_results": {"notes": ["A charge of +1 isn't counted, since its last carriers may belong to the host, and stay near the defect only in so small a cell. But it may be a real state of the defect.", "As the Fermi level rises through the gap, the defect's charge seems to go from +1 to −1, then −2. (+1/−1) isn't settled: at a charge of 0, a further hole may well be held like the one before it, but this method can't show by how much. Whatever that state's energy, the charges +1 and −1 cross 0.86 eV above the valence-band top and 2.64 eV below the conduction-band bottom, so the acceptor level is at least that deep. The charge of +1 may not be stable at all, since the state at a charge of 0 may lie lower. (−1/−2) lies 2.44 eV above the valence-band top and 1.07 eV below the conduction-band bottom.", "Counting from the valence-band top, the study from r²SCAN's energies, in HSE06's gap of 2.8 eV, has (0/−1) at 0.90 eV; (−1/−2) at 1.61 eV. That puts (0/−1) 1.86 eV and (−1/−2) 1.15 eV below HSE06's conduction-band bottom.", "At a charge of −2, it has 4 S at 2.30 Å, where Al had 4 S at 2.27 Å. At a charge of −1, with one unpaired electron and 91% of the atoms' spin on one Cu, it has 4 S at 2.30 Å, where Al had 4 S at 2.27 Å. At a charge of +1, with three unpaired electrons and 89% of the atoms' spin on three Cu, it has 4 S at 2.28 Å, where Al had 4 S at 2.27 Å.", "At a charge of +1, DD-RSH-CAM leaves a force of 1.1 eV/Å, net of any in the perfect cell, on an atom, so that state might gain up to some tenths of an eV by relaxing.", "These further numbers aren't settled. By DD-RSH-CAM's own states, at +1, 0, −1 and −2, (0/−1) lies 0.53 eV inside the valence band.", "The remaining notes are on the crystal's structure and ground state.", "The crystal lies 13 meV per atom above another structure of this formula, a measured one (COD 9009930) in space group I-42d."], "on_the_method": {"known_error": "This sort of defect wasn't checked systematically, but donors' levels deeper than 0.1 eV were 0.4 eV from measured ones on average, and anion vacancies' 0.2 eV."}}, "run_times": {"this_property": ["Our DFT code, r²SCAN DFPT permittivity and Born charges with their ground state (4 atoms, 192 k-points, further k-points of its own for the field's response): 20 s on 4 vCPUs (AMD EPYC).", "Our DFT code, RPA@r²SCAN dielectric matrix at one q-point with its ground state (4 atoms, 8 k-points, 658 empty bands, 150 eV screening cutoff): 7 s on 4 vCPUs (AMD EPYC).", "Our DFT code, DD-RSH-CAM single point (4 atoms, 108 k-points): 7 s on 16 vCPUs (AMD EPYC).", "Our DFT code, DD-RSH-CAM's screened stand-in single point with band energies (4 atoms, 108 k-points, bands at 1 k-point): 15 s on 16 vCPUs (AMD EPYC).", "Our DFT code, r²SCAN single point (4 atoms, 108 k-points): 5 s on 4 vCPUs (AMD EPYC).", "Our DFT code, HSE06 single point with band energies (4 atoms, 108 k-points, bands at 1 k-point): 11 s on 16 vCPUs (AMD EPYC).", "Our DFT code, r²SCAN single point with band energies (4 atoms, 256 k-points, bands at 4 k-points): 6 s on 4 vCPUs (AMD EPYC).", "Our DFT code, r²SCAN DFPT Γ-point phonons, permittivity and Born charges with their ground state (4 atoms, 192 k-points, further k-points of its own for the field's response): 41 s on 4 vCPUs (AMD EPYC).", "pydefect, finite-size charge corrections, 33 runs: 2 to 4 s each on 4 vCPUs, summing to 71 s.", "Its runs, timed or not, include those on the perfect crystal, and the semilocal search for the defect's structures."]}}